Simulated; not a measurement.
{"formula": "CrI3", "space_group": "R-3", "property": "orbital make-up of the electronic states", "method": {"name": "r²SCAN+U+rVV10 (U = 1 eV on Cr), with Löwdin's projections of the states", "program": "our DFT code", "known_error": "In our tests on eleven compounds of Cr to Ni, VASP's U, which acts on other orbitals than our DFT code's, gave the d states 1 to 9 points more of the valence edge, in one made the lowest empty state another band's, and moved the d states' centre up by up to 0.4 eV and the anion's p down by up to 0.6 in the five where those were compared, while another choice of orbitals often changes a share by 10 to 60% of itself."}, "notes": ["Our DFT code projects the states on free atoms' orbitals, made orthogonal by Löwdin's method, and our own script averages over energy, so counts and shares are approximate.", "A shell's centre is the mean energy of the middle 80% of its filled states, over all its element's atoms, and its marks are the means around their 10% and 90% points. Its count includes its share of the bonds, so a formally empty shell has one too.", "Energies are from the valence-band top, and states are counted down to −17 eV. A shell may have gaps between its marks, so its centre is a mean and needn't be a level. Weight in a distant band can pull a mark far out, and the centre too.", "The U lowers the filled states of the shell that it acts on and raises the empty ones, so these figures depend on its size.", "The shares of the highest filled and the lowest empty state are means over any states that are degenerate with them. Those within 0.3 eV can differ, since a flatter band nearby can outweigh that state.", "The rest of the states lies in shells that aren't named, such as most elements' outer s, or in no orbital, as between the atoms. Most metals' empty p shells aren't projected on, so their neighbours' counts and shares take in part of that weight.", "These states are calculated without spin–orbit coupling, which would split I 5p.", "The remaining notes are on the crystal's structure and ground state.", "In our tests on five chlorides and bromides, the gap in r²SCAN with a U was up to 1.5 eV too narrow.", "With spin–orbit coupling a gap in r²SCAN+U+rVV10 is usually too narrow, so it needn't be nearer the real one than the gap without.", "r²SCAN+U+rVV10 can choose the wrong magnetic order, or give one to a crystal that really has none."], "values": {"filled_shells": {"Cr 3d": {"electrons_per_atom": 4.7, "centre_eV": -2.44, "lower_mark_eV": -3.9, "upper_mark_eV": -1.2}, "I 5p": {"electrons_per_atom": 5.2, "centre_eV": -2.06, "lower_mark_eV": -3.8, "upper_mark_eV": -0.5}}, "shares_within_0.3_eV_of_the_valence_band_top_percent": {"I 5p": 93, "Cr 3d": 6, "the rest": 1}, "shares_within_0.3_eV_of_the_conduction_band_bottom_percent": {"Cr 3d": 48, "I 5p": 47, "the rest": 5}, "shares_of_the_highest_filled_state_percent": {"I 5p": 97, "Cr 3d": 2, "the rest": 1}, "shares_of_the_lowest_empty_state_percent": {"Cr 3d": 51, "I 5p": 43, "the rest": 5}, "other_spins_edge_below_the_valence_band_top_eV": 0.17, "other_spins_edge_above_the_conduction_band_bottom_eV": 1.65, "top_and_bottom_have_opposite_spins": false}, "structure": {"cell": {"a": 6.914, "c": 19.917}, "sites": [["Cr", "6c", 0, 0, 0.1663], ["I", "18f", 0.0014, 0.3518, 0.4212]], "relaxed_in": "r²SCAN+U+rVV10 (U = 1 eV on Cr)", "starting_structure": "a calculated one from the Open Quantum Materials Database"}, "ground_state": {"method": "r²SCAN+U+rVV10", "program": "our DFT code", "energy_above_hull_meV_per_atom": 0, "magnetic_order": "ferromagnetic"}, "run_times": {"this_property": ["Our DFT code, r²SCAN+U+rVV10 single point with density of states (8 atoms, 5×5×5 k-mesh, 10×10×10 k-mesh for the density of states, spin-polarised): 59 s on 16 vCPUs (AMD EPYC)."]}}